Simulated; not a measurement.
{"subject": "A step of wet etching: the In–N bond of InCl₂(H₂O)–NHIn(OH)₂(H₂O), attacked in water by HF with H₃O⁺, with 3 further water molecules", "context": "The cluster is a free molecule that stands for one site of InN, with no lattice to hold it. A metal starts with at most four neighbours here, fewer than it has in many solids, and so may react far more easily than its film. Its levels include its uptake of water, which is taken to be fast, so they aren't like for like with a nonmetal's. It can take up only the case's own few waters, which it shares with any second metal, so it may still have too few. The etchant is met in acidified HF. Clusters and etchants are crossed systematically, so this needn't be a workable etch, and one step's rate isn't a film's etch rate.", "cluster_smiles": "[OH][In]([OH])(<-[OH2])[NH:2][In:1](<-[OH2])([Cl])[Cl]", "etchant_smiles": "[FH:3].[OH3+]", "numbered_atoms": "1 is the centre, 2 leaves it, and 3 or an atom like it attacks. Protons on N, O, S and halogens are free to move, so the names are of the starting forms.", "total_charge": 1, "method": {"search": "A learned potential (OrbMol-v2), with a correction for the solvent that we fitted to DFT, searched at random for the complexes, intermediates and saddles, with protons passing directly or by way of the other molecules. It kept only paths on which the named etchant breaks the named bond, though a water may bind the centre too, and which leave the cluster's other bonds whole. So an attack by another of the molecules, on another bond or on a capping group may be faster. It also left out structures with a further bridge to a metal, which can be much lower. Most of that search ran on a quicker network that we taught to copy the potential, which then refined the lowest. A second search tried more of the waters on each metal, and other ways of sharing them and their protons, at the minima and saddles of the likelier paths, and a third did so again at those that then seemed to decide the barrier. DFT converged those that seemed clearly lower, and ωB97M-V chose among them. B3LYP-D4 binds each of a metal's ligands about 10 kJ/mol more weakly than ωB97M-V. That, and its liking for H₃O⁺, were then allowed for in choosing those forms, the paths and the side wells. All structures are closed shells, so no path by way of radicals, or of the solid's own electrons and holes, was searched.", "structures_and_vibrations": "B3LYP-D4 in PySCF, in a C-PCM continuum of water with SMD's radii (but at least 2 Å for metals), then converged the lowest candidates, followed each saddle downhill to both its ends by relaxations in short steps, and gave the vibrations, by differences of its forces. Its basis is def2-SVP on H to F, and def2-TZVP on heavier atoms without the main groups' f functions, with diffuse functions on N, chalcogens and halogens. Every structure, vibration and energy here is from DFT or beyond. ", "energies": "Final energies are single points by PySCF, in the def2-TZVPD basis with density fitting, in SMD's continuum of water at 25 °C, with SMD18's radii for Br and I and at least 2 Å for each metal. Elements past Kr have def2's scalar-relativistic core potentials, and there is no other relativity, no spin–orbit coupling and no counterpoise correction. The second continuum is C-PCM, with 1.2 times the van der Waals radii (1.32 Å for H, and at least 2.4 Å for metals) and no surface tensions. The values in a vacuum are on the same structures. There most ions with two or more negative charges don't bind their last electrons, which only the basis holds in. CCSD(T) is a composite estimate of its basis limit in a vacuum, with ωB97M-V's solvation energy added: Hartree–Fock in quadruple zeta, MP2's correlation extrapolated from triple and quadruple zeta (both by PySCF), and Psi4's DLPNO-CCSD(T) less its local MP2 in triple zeta, with its normal cut-offs, but for a tight one on pairs and looser ones on triples. The bases are jun-cc-pV(n+d)Z for H, B to F and Al to Cl, cc-pwCVnZ for the d block, and aug-cc-pwCVnZ less its highest diffuse shell for the heavier p block, with core potentials from Cu on. The d block's outer cores and the heavier p block's d shells are correlated, and other cores are frozen. On 14 small reactions of ours, the local approximation was 0.014 eV (0.6% of their mean size) from canonical CCSD(T) on average, and at most 0.04 eV (3%), and bound every complex a little too weakly.", "charges_and_bond_orders": "Charges, Wiberg's bond orders (both in intrinsic atomic orbitals) and frontier levels are ωB97M-V's in SMD. Atoms are numbered by their lines in that point's own structure, and angles are in degrees.", "free_energies": "A free energy adds to each method's energy the zero-point and thermal terms of a rigid rotor and harmonic oscillator, with Grimme's free-rotor entropy for soft modes, at 1 mol/L. Each state is the lowest arrangement that was found for it, with no symmetry number or entropy of conformers, so values are for one bond. Changes of conformer and of hydrogen bonds, the moves of protons away from an intermediate's centre or within the reactants' and products' complexes, and a metal's uptake of water are all taken to be fast.", "barriers_and_rates": "The barrier is the largest rise in free energy along the path, from the separate reactants, their complex, or any intermediate that is reached before that rise's top. B3LYP-D4, with estimated thermal terms, judges which minima off the path are so reached. But where such a minimum seemed deep enough to raise the barrier, and its way in lay within about 30 kJ/mol of that top, ωB97M-V at 25 °C settles it for all methods. Every method's barrier is along the path that is lowest by ωB97M-V, which needn't be its own lowest. Rates are Eyring's, with no tunnelling or recrossing. The continuum is that of pure water at 25 °C at every temperature, which is a rough stand-in for a hot or concentrated bath, and its own entropy is counted in the energy. Bringing molecules together costs a gas's entropy here, so a barrier from the separate reactants probably grows too fast with temperature, by roughly 15 kJ/mol in 100 K, and these rates give no reliable activation energy."}, "known_errors": "These calculations missed their check against measurements, in every method. On 31 measured rates of molecules in water, ωB97M-V's barriers are 13 kJ/mol (17%) off on average, which is over a hundredfold in rate. It orders 49 of 53 clearly different pairs of molecules' rates rightly, but its differences are about as far off as the measured ones are large. Against 19 etch rates of Si, Ge and their compounds, each taken as one site's barrier, it's 27 kJ/mol (30%) off, and orders only 16 of 21 clear pairs rightly, so it doesn't predict selectivities. Its 22 activation energies are 30 kJ/mol (51%) too low on average. No molecule tested an oxidation, fluoride's attack on Si, or any bond of Si or Ge but Si–O, and nothing tested HfO₂, ZrO₂, a low-k film or any III–V compound but AlN. For metals, ωB97M-V's barriers are 15 kJ/mol (29%) too low on average for eight exchanges on dissolved Al and Ga. Against nine etch rates of metals' oxides they are 44 (54%) too low, and order only 8 of 14 clear pairs rightly. In our own tests, three new searches in place of the one, with an earlier and less thorough way of following them up, moved 102 barriers by 4 kJ/mol (6%) on average, 13 of them by over 10, and by at most 26. Converging and vibrating the structures again in a triple-zeta basis on every atom moved 21 smaller cases' barriers by 1.2 kJ/mol (1.4%) on average, and by at most 4. The forces leave out the grid's response. Adding it, on a finer grid, moved 34 structures' free energies by 0.3 kJ/mol on average (0.4% of a typical barrier), and by at most 3.", "separate_reactants": {"about": "The zero of every level is the cluster alone at 1 mol/L, and the etchant together with its waters at 1 mol/L, each in the continuum. That leaves out the coming together of HF and H₃O⁺ from a dilute bath, whose free energy is +21 kJ/mol by ωB97M-V at 1 mol/L, from three waters round each. The cluster's form has NH₂(In)(In) and OH(In) in place of the named form's NH(In)(In) and OH₂(In), since none was found that is clearly lower by ωB97M-V. Its metal has taken up no more water there, so the other levels include any that it then binds.", "cluster": {"centre": "In6", "centre's_charge": 1.35, "centre's_neighbours": [{"atoms": "In6–N5", "group": "NH₂(In), which leaves", "length_ang": 2.165, "bond_order": 0.48, "charge": -1.01, "hydrogen_bonds_accepted": 0}, {"atoms": "In6–O7", "group": "OH", "length_ang": 2.08, "bond_order": 0.5, "charge": -0.91, "hydrogen_bonds_accepted": 1, "angle_from_the_leaving_atom": 103}, {"atoms": "In6–Cl8", "group": "Cl", "length_ang": 2.408, "bond_order": 0.73, "charge": -0.51, "hydrogen_bonds_accepted": 0, "angle_from_the_leaving_atom": 113}, {"atoms": "In6–Cl9", "group": "Cl", "length_ang": 2.409, "bond_order": 0.72, "charge": -0.51, "hydrogen_bonds_accepted": 0, "angle_from_the_leaving_atom": 109}], "highest_filled_eV": -10.698, "lowest_empty_eV": -0.159}, "etchant_with_its_waters": {"molecules": "HF + H₃O⁺ + 3 H₂O", "highest_filled_eV": -12.274, "imaginary_modes_counted_as_real_per_cm": ["30i"]}}, "mechanism": "binding first: the metal takes a new group, beside its waters or in place of one, and the bond breaks afterwards", "lowest_path_found": [{"point": "the reactants' complex", "molecules": "In₂H₁₅NO₇Cl₂²⁺ + F⁻ + H₂O", "free_energy_at_25_C_kJ_per_mol": {"ωB97M-V": -100.9, "PBE0-D3(BJ)": -80.0, "r²SCAN-D4": -99.5, "LC-ωPBE-D3(BJ)": -89.4, "ωB97M-V in C-PCM": -117.5}, "energy_without_thermal_terms_by_ωB97M-V_kJ_per_mol": -194.2, "centre": "In6", "centre's_charge": 1.32, "centre's_neighbours": [{"atoms": "In6–N5", "group": "NH₂(In), which leaves", "length_ang": 2.147, "bond_order": 0.5, "charge": -1.0, "hydrogen_bonds_accepted": 0}, {"atoms": "In6–Cl8", "group": "Cl", "length_ang": 2.401, "bond_order": 0.75, "charge": -0.5, "hydrogen_bonds_accepted": 0, "angle_from_the_leaving_atom": 122}, {"atoms": "In6–Cl9", "group": "Cl", "length_ang": 2.442, "bond_order": 0.66, "charge": -0.51, "hydrogen_bonds_accepted": 1, "angle_from_the_leaving_atom": 128}, {"atoms": "In6–O12", "group": "OH₂", "length_ang": 2.307, "bond_order": 0.26, "charge": -0.75, "hydrogen_bonds_accepted": 0, "angle_from_the_leaving_atom": 82}, {"atoms": "In6–O14", "group": "OH₂", "length_ang": 2.282, "bond_order": 0.28, "charge": -0.75, "hydrogen_bonds_accepted": 0, "angle_from_the_leaving_atom": 85}]}, {"point": "saddle 1", "what": "Between the two ends of its descents, In6–F10 forms.", "unstable_mode_per_cm": "89i", "that_mode_mostly_changes": ["In6–F10"], "free_energy_at_25_C_kJ_per_mol": {"ωB97M-V": -87.7, "PBE0-D3(BJ)": -60.2, "r²SCAN-D4": -85.5, "LC-ωPBE-D3(BJ)": -72.4, "ωB97M-V in C-PCM": -106.0}, "energy_without_thermal_terms_by_ωB97M-V_kJ_per_mol": -174.3, "centre": "In6", "centre's_charge": 1.31, "centre's_neighbours": [{"atoms": "In6–N5", "group": "NH₂(In), which leaves", "length_ang": 2.161, "bond_order": 0.49, "charge": -0.99, "hydrogen_bonds_accepted": 0}, {"atoms": "In6–Cl8", "group": "Cl", "length_ang": 2.427, "bond_order": 0.7, "charge": -0.52, "hydrogen_bonds_accepted": 0, "angle_from_the_leaving_atom": 150}, {"atoms": "In6–Cl9", "group": "Cl", "length_ang": 2.455, "bond_order": 0.66, "charge": -0.56, "hydrogen_bonds_accepted": 0, "angle_from_the_leaving_atom": 104}, {"atoms": "In6–F10", "group": "F", "length_ang": 2.734, "bond_order": 0.1, "charge": -0.66, "hydrogen_bonds_accepted": 3, "angle_from_the_leaving_atom": 75}, {"atoms": "In6–O12", "group": "OH₂", "length_ang": 2.279, "bond_order": 0.28, "charge": -0.76, "hydrogen_bonds_accepted": 0, "angle_from_the_leaving_atom": 89}, {"atoms": "In6–O14", "group": "OH₂", "length_ang": 2.333, "bond_order": 0.24, "charge": -0.74, "hydrogen_bonds_accepted": 0, "angle_from_the_leaving_atom": 94}]}, {"point": "intermediate 1", "what": "an intermediate with the bond whole, and a new group other than water on the metal", "molecules": "In₂H₁₃NO₆Cl₂F⁺ + 2 H₂O", "free_energy_at_25_C_kJ_per_mol": {"ωB97M-V": -107.1, "PBE0-D3(BJ)": -83.3, "r²SCAN-D4": -103.5, "LC-ωPBE-D3(BJ)": -91.3, "ωB97M-V in C-PCM": -125.6}, "energy_without_thermal_terms_by_ωB97M-V_kJ_per_mol": -200.5, "centre": "In6", "centre's_charge": 1.35, "centre's_neighbours": [{"atoms": "In6–N5", "group": "NH₂(In), which leaves", "length_ang": 2.162, "bond_order": 0.49, "charge": -1.0, "hydrogen_bonds_accepted": 0}, {"atoms": "In6–Cl8", "group": "Cl", "length_ang": 2.523, "bond_order": 0.57, "charge": -0.55, "hydrogen_bonds_accepted": 1, "angle_from_the_leaving_atom": 94}, {"atoms": "In6–Cl9", "group": "Cl", "length_ang": 2.412, "bond_order": 0.73, "charge": -0.51, "hydrogen_bonds_accepted": 0, "angle_from_the_leaving_atom": 132}, {"atoms": "In6–F10", "group": "F", "length_ang": 2.085, "bond_order": 0.38, "charge": -0.67, "hydrogen_bonds_accepted": 1, "angle_from_the_leaving_atom": 111}, {"atoms": "In6–O12", "group": "OH₂", "length_ang": 2.311, "bond_order": 0.26, "charge": -0.76, "hydrogen_bonds_accepted": 0, "angle_from_the_leaving_atom": 83}]}, {"point": "saddle 2", "what": "Between the two ends of its descents, In6–N5 breaks and H24 moves from O11 to N5.", "unstable_mode_per_cm": "143i", "that_mode_mostly_changes": ["N5–H24", "N5–In6"], "free_energy_at_25_C_kJ_per_mol": {"ωB97M-V": -43.5, "PBE0-D3(BJ)": -14.6, "r²SCAN-D4": -42.5, "LC-ωPBE-D3(BJ)": -23.1, "ωB97M-V in C-PCM": -60.9}, "energy_without_thermal_terms_by_ωB97M-V_kJ_per_mol": -129.4, "centre": "In6", "centre's_charge": 1.34, "centre's_neighbours": [{"atoms": "In6–N5", "group": "NH₂(In), which leaves", "length_ang": 2.967, "bond_order": 0.11, "charge": -1.01, "hydrogen_bonds_accepted": 1}, {"atoms": "In6–O7", "group": "OH", "length_ang": 2.101, "bond_order": 0.47, "charge": -0.9, "hydrogen_bonds_accepted": 1, "angle_from_the_leaving_atom": 80}, {"atoms": "In6–Cl8", "group": "Cl", "length_ang": 2.445, "bond_order": 0.68, "charge": -0.55, "hydrogen_bonds_accepted": 0, "angle_from_the_leaving_atom": 158}, {"atoms": "In6–Cl9", "group": "Cl", "length_ang": 2.476, "bond_order": 0.62, "charge": -0.53, "hydrogen_bonds_accepted": 1, "angle_from_the_leaving_atom": 77}, {"atoms": "In6–F10", "group": "F", "length_ang": 2.117, "bond_order": 0.35, "charge": -0.66, "hydrogen_bonds_accepted": 1, "angle_from_the_leaving_atom": 101}, {"atoms": "In6–O11", "group": "OH₂", "length_ang": 2.306, "bond_order": 0.24, "charge": -0.74, "hydrogen_bonds_accepted": 0, "angle_from_the_leaving_atom": 61}], "other_changing_bonds": [{"atoms": "N5–H24", "length_ang": 1.805, "bond_order": 0.1}]}, {"point": "the products' complex", "molecules": "InH₁₁NO₅⁺ + InH₆O₃Cl₂F", "free_energy_at_25_C_kJ_per_mol": {"ωB97M-V": -142.1, "PBE0-D3(BJ)": -108.1, "r²SCAN-D4": -142.0, "LC-ωPBE-D3(BJ)": -126.8, "ωB97M-V in C-PCM": -177.0}, "energy_without_thermal_terms_by_ωB97M-V_kJ_per_mol": -213.6, "centre": "In6", "centre's_charge": 1.36, "centre's_neighbours": [{"atoms": "In6–N5", "group": "NH₃(In), which leaves", "length_ang": 6.479, "bond_order": 0, "charge": -0.8, "hydrogen_bonds_accepted": 0}, {"atoms": "In6–O3", "group": "OH₂", "length_ang": 2.234, "bond_order": 0.3, "charge": -0.76, "hydrogen_bonds_accepted": 0}, {"atoms": "In6–Cl8", "group": "Cl", "length_ang": 2.478, "bond_order": 0.64, "charge": -0.57, "hydrogen_bonds_accepted": 0}, {"atoms": "In6–Cl9", "group": "Cl", "length_ang": 2.465, "bond_order": 0.65, "charge": -0.56, "hydrogen_bonds_accepted": 0}, {"atoms": "In6–F10", "group": "F", "length_ang": 2.11, "bond_order": 0.36, "charge": -0.66, "hydrogen_bonds_accepted": 1}, {"atoms": "In6–O12", "group": "OH₂", "length_ang": 2.22, "bond_order": 0.3, "charge": -0.76, "hydrogen_bonds_accepted": 0}, {"atoms": "In6–O14", "group": "OH₂", "length_ang": 2.327, "bond_order": 0.23, "charge": -0.72, "hydrogen_bonds_accepted": 0}], "imaginary_modes_counted_as_real_per_cm": ["156i"]}], "barrier": {"at_25_C_kJ_per_mol": {"ωB97M-V": 63.6, "PBE0-D3(BJ)": 68.7, "r²SCAN-D4": 61.1, "LC-ωPBE-D3(BJ)": 68.2, "ωB97M-V in C-PCM": 64.7}, "range_over_the_methods_kJ_per_mol": 7.6, "that_range_as_percent_of_ωB97M-V's_barrier": 12, "by_ωB97M-V_it_runs": "from intermediate 1 to saddle 2", "its_parts_by_ωB97M-V_kJ_per_mol": {"energy_in_a_vacuum": 113.4, "the_continuum": -42.2, "zero_point_energy": -7.4, "thermal_enthalpy": 0.4, "minus_T_times_entropy": -0.6}, "the_same_rise_by_the_structures'_B3LYP-D4_kJ_per_mol": 75.8}, "rates": [{"celsius": 25, "barrier_by_ωB97M-V_kJ_per_mol": 63.6, "log10_of_the_rate_per_second_with_1_mol_per_L_of_etchant_with_its_parts_together": {"ωB97M-V": 1.7, "PBE0-D3(BJ)": 0.8, "r²SCAN-D4": 2.1, "LC-ωPBE-D3(BJ)": 0.8, "ωB97M-V in C-PCM": 1.5}}, {"celsius": 80, "barrier_by_ωB97M-V_kJ_per_mol": 63.6, "log10_of_the_rate_per_second_with_1_mol_per_L_of_etchant_with_its_parts_together": {"ωB97M-V": 3.5, "PBE0-D3(BJ)": 2.7, "r²SCAN-D4": 3.8, "LC-ωPBE-D3(BJ)": 2.8, "ωB97M-V in C-PCM": 3.3}}], "net_reaction": {"about": "That bond's reaction with the neutral reagent, between separate molecules in the continuum with no explicit water, each at 1 mol/L but for water, which is pure. The form of [OH][In]([OH])(<-[OH2])[NH][In](<-[OH2])([Cl])[Cl] that is used has NH₂(In)(In) and OH(In) in place of the named form's NH(In)(In) and OH₂(In), since none was found that is clearly lower by ωB97M-V. The form of [NH2][In]([OH])([OH])<-[OH2] that is used has NH₃(In) and OH(In) in place of the named form's NH₂(In) and OH₂(In), since none was found that is clearly lower by ωB97M-V. Against eight measured equilibria, ωB97M-V's net reactions are 28 kJ/mol (109%) too favourable for the four in which HF replaces a borate's OH, and 6 (47%) off on average for the rest. Against the NBS tables (Wagman et al., J. Phys. Chem. Ref. Data 11, Suppl. 2, 1982), ωB97M-V in SMD hydrates a lone HF 14 kJ/mol (43%) too weakly, and a water 4 kJ/mol (16%) too strongly, which by itself makes the side with HF too high.", "smiles": "F + [OH][In]([OH])(<-[OH2])[NH][In](<-[OH2])([Cl])[Cl] >> [NH2][In]([OH])([OH])<-[OH2] + [OH2]->[In]([F])([Cl])[Cl]", "free_energy_at_25_C_kJ_per_mol": {"ωB97M-V": -25.8, "PBE0-D3(BJ)": -17.4, "r²SCAN-D4": -25.6, "LC-ωPBE-D3(BJ)": -24.2, "CCSD(T)": -23.0, "ωB97M-V in C-PCM": -19.8}, "energy_without_thermal_terms_by_ωB97M-V_kJ_per_mol": -5.7}, "starts_in_the_search": 10928, "doubts": ["Some of these results are doubtful; see the notes after them."], "series": ["MCl₂(H₂O)–NHM(OH)₂(H₂O), in which what changes is the element M", "InCl₂(H₂O)–NHIn(OH)₂(H₂O) with each etchant"], "structures_ang": {"the separate cluster": ["O 1.449 1.134 -2.695", "In 0.020 0.400 -1.430", "O -0.053 1.906 0.174", "O -1.942 0.134 -1.942", "N 0.680 -1.313 -0.288", "In -0.035 -1.411 1.753", "O -0.065 0.584 2.338", "Cl 1.431 -2.674 3.185", "Cl -2.232 -2.399 1.760", "H 1.020 1.596 -3.432", "H 0.714 2.503 0.166", "H 0.394 -2.168 -0.777", "H -0.067 1.439 1.101", "H 1.706 -1.327 -0.278", "H -0.806 0.775 2.934", "H -2.212 0.821 -2.571"], "the reactants' complex": ["O 2.312 0.816 -1.104", "In 0.768 -0.551 -0.190", "O 1.733 -2.164 -1.453", "O 0.812 -2.990 2.496", "N 0.058 1.202 0.922", "In -1.956 1.774 0.447", "O -0.322 -0.098 -2.123", "Cl -3.202 3.303 1.816", "Cl -3.344 0.955 -1.388", "F 0.687 2.233 -2.459", "O -0.714 -1.838 0.612", "O -2.442 -0.156 1.612", "O 2.335 -1.200 1.283", "O -0.993 3.335 -0.911", "H 2.941 0.363 -1.689", "H 1.181 -2.436 -2.208", "H 0.488 -2.779 3.385", "H 0.110 -2.662 1.868", "H 0.105 0.990 1.923", "H -1.291 -0.031 -2.019", "H -0.021 0.822 -2.402", "H -3.363 -0.456 1.545", "H 1.902 -1.872 1.891", "H -1.064 -2.448 -0.055", "H 0.688 1.994 0.768", "H 1.804 1.472 -1.680", "H -1.861 -0.903 1.236", "H 1.935 -2.982 -0.966", "H 2.652 -0.476 1.848", "H -1.615 3.852 -1.447", "H -0.322 2.929 -1.558"], "saddle 1": ["O 0.573 0.424 -1.895", "In 0.604 -1.166 -0.323", "O 2.005 -2.391 -1.648", "O 1.136 -2.798 1.187", "N -0.484 0.023 1.165", "In -2.244 1.113 0.547", "O 2.143 2.273 0.673", "Cl -3.439 2.382 -1.141", "Cl -3.821 0.838 2.410", "F -0.140 2.437 -0.589", "O -0.986 -2.187 -1.240", "O -2.965 -0.762 -0.530", "O 2.574 -0.266 0.235", "O -1.504 3.130 1.457", "H -0.054 0.226 -2.609", "H 2.802 -1.914 -1.934", "H 0.498 -2.878 1.918", "H 1.201 -3.688 0.799", "H -0.771 -0.605 1.923", "H 2.781 2.877 0.264", "H 1.288 2.408 0.180", "H -3.521 -0.565 -1.300", "H 2.955 -0.667 1.034", "H -1.053 -3.099 -0.917", "H 0.165 0.691 1.590", "H 0.257 1.288 -1.461", "H -2.210 -1.389 -0.856", "H 1.577 -2.704 -2.463", "H 2.480 0.723 0.427", "H -0.786 3.221 0.784", "H -1.060 3.025 2.315"], "intermediate 1": ["O 0.723 -1.212 1.569", "In -0.691 -0.406 0.209", "O -1.353 -2.433 -0.506", "O -0.654 1.653 1.107", "N 0.777 -0.025 -1.376", "In 2.328 1.382 -0.837", "O -2.380 0.384 -1.077", "Cl 1.371 3.243 -2.247", "Cl 4.627 1.581 -1.541", "F 1.846 2.384 0.927", "O 0.287 -3.804 1.052", "O 2.962 -0.307 0.606", "O -2.388 -0.688 1.700", "O -1.622 2.958 -1.097", "H 0.530 -0.952 2.483", "H -1.227 -2.567 -1.460", "H -1.082 2.277 0.473", "H 0.288 1.975 1.171", "H 0.298 0.300 -2.220", "H -2.218 1.348 -1.258", "H -2.434 -0.053 -1.942", "H 0.583 -2.899 1.353", "H -2.757 -1.588 1.700", "H 1.065 -4.209 0.639", "H 1.214 -0.919 -1.626", "H 2.144 -0.671 1.088", "H 3.584 -0.019 1.293", "H -0.772 -3.108 -0.041", "H -2.118 -0.517 2.618", "H -2.166 3.752 -1.212", "H -0.769 3.140 -1.547"], "saddle 2": ["O -0.307 -1.289 3.003", "In -0.392 0.056 1.150", "O -1.129 1.429 2.799", "O -2.604 -0.510 0.962", "N 0.337 -1.403 -0.206", "In 1.820 0.301 -2.129", "O 2.997 0.597 -0.414", "Cl 3.370 0.845 -3.941", "Cl -0.208 -0.325 -3.403", "F 0.989 2.199 -1.696", "O 2.384 -1.927 -1.949", "O 1.570 0.934 1.623", "O -0.947 1.800 -0.102", "O -2.818 0.439 -1.570", "H 0.073 -2.165 2.817", "H -1.570 2.224 2.451", "H -2.867 -0.314 0.027", "H -2.754 -1.461 1.092", "H 0.614 -2.190 0.390", "H 2.201 0.823 0.791", "H 0.216 -0.930 3.741", "H 2.132 -2.483 -2.706", "H -0.195 2.024 -0.733", "H 1.658 -2.023 -1.268", "H -0.467 -1.743 -0.742", "H 3.568 -0.172 -0.262", "H 1.550 1.877 1.850", "H -1.769 1.020 3.406", "H -1.703 1.535 -0.677", "H -2.163 0.107 -2.216", "H -3.586 0.725 -2.088"], "the products' complex": ["O 0.109 1.647 0.218", "In -1.581 0.409 0.167", "O 2.232 0.736 -0.821", "O -0.915 -0.543 -1.756", "N -3.597 -0.557 0.009", "In 2.813 -1.387 -0.439", "O -0.749 -0.993 1.502", "Cl 4.054 -1.291 -2.581", "Cl 3.605 -3.583 0.352", "F 1.012 -2.101 -1.276", "O -2.594 1.954 -1.258", "O 1.770 -1.028 1.488", "O -2.550 1.700 1.829", "O 4.552 -0.379 0.734", "H -0.081 2.511 -0.178", "H 2.209 0.951 -1.767", "H -1.596 -1.041 -2.236", "H -0.151 -1.184 -1.594", "H -3.836 -0.776 -0.962", "H 0.725 -1.024 1.472", "H -1.104 -1.883 1.360", "H -1.946 2.494 -1.742", "H -1.933 2.371 2.167", "H -3.162 2.592 -0.794", "H -4.340 0.047 0.375", "H -3.633 -1.435 0.536", "H 2.038 -0.188 1.892", "H 1.347 1.097 -0.409", "H -2.829 1.192 2.610", "H 4.726 0.530 0.435", "H 5.405 -0.841 0.668"]}, "notes_on_the_results": {"doubts": ["For the products' complex: a further imaginary mode of 156i cm⁻¹ remained, though it was pushed along that mode and relaxed again."]}, "run_times": ["search by a learned potential (OrbMol-v2) plus a model of solvation (31 atoms): 648 s on 32 vCPUs (Intel Xeon).", "convergence of saddles, with the descents to their ends, by B3LYP-D4 in C-PCM water, in PySCF, 5 runs (31 atoms): 913 to 1,916 s each on 16 vCPUs (AMD EPYC).", "relaxation of the lowest candidates by B3LYP-D4 in C-PCM water, in PySCF, 6 runs (31 atoms): 346 to 1,118 s each on 16 vCPUs (AMD EPYC, Intel Xeon).", "search by a learned potential (OrbMol-v2) plus a model of solvation, 10 runs (11 to 31 atoms): 42 to 1,169 s each on 16 vCPUs (AMD EPYC, Intel Xeon).", "vibrations by B3LYP-D4 in C-PCM water, in PySCF, 7 runs (31 atoms): 998 to 2,011 s each on 32 vCPUs (AMD EPYC).", "def2-TZVPD single points in PySCF, in four functionals in SMD water, and in ωB97M-V also in C-PCM and a vacuum, 10 runs (31 atoms): 965 to 1,449 s each on 8 vCPUs (AMD EPYC, Intel Xeon).", "relaxation of the lowest candidates by B3LYP-D4 in C-PCM water, in PySCF (16 atoms): 405 s on 8 vCPUs (AMD EPYC).", "vibrations by B3LYP-D4 in C-PCM water, in PySCF (16 atoms): 334 s on 16 vCPUs (AMD EPYC).", "relaxation of the lowest candidates by B3LYP-D4 in C-PCM water, in PySCF, 8 runs (2 to 15 atoms): 12 to 165 s each on 4 vCPUs (AMD EPYC, Intel Xeon).", "vibrations by B3LYP-D4 in C-PCM water, in PySCF, 4 runs (2 to 15 atoms): 7 to 311 s each on 4 vCPUs (AMD EPYC).", "search by a learned potential (OrbMol-v2) plus a model of solvation, 2 runs (2 to 7 atoms): 11 to 129 s each on 4 vCPUs (AMD EPYC).", "def2-TZVPD single points in PySCF, in four functionals in SMD water, and in ωB97M-V also in C-PCM and a vacuum, 5 runs (2 to 16 atoms): 11 to 574 s each on 4 vCPUs (AMD EPYC, Intel Xeon)."]}